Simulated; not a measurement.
{"formula": "Mg4PdAu3", "space_group": "R-3m", "property": "surface energy and work function", "of": {"face": "(0 0 0 1)", "termination": "half a plane of Au, with Mg at 0.96 Å, Au at 1.94 Å and Mg at 2.83 Å beneath it as cut"}, "method": {"name": "r²SCAN on a slab", "program": "dft", "known_error": "In our r²SCAN tests, work functions were 0.2 eV too low on average and up to 0.7 (37 faces of 16 crystals), and five elements' mean surface energies within 21% of measurement; compounds' are untested."}, "notes": ["The surface stress is rough: in our test on one face of a metal, it went from 0.8 to 1.9 N/m with the mesh and the thickness.", "The cut leaves half of one plane on each side, and a face that ends in a whole plane can have very different values.", "The cut breaks 33.1 Mg–Au (2.81 to 2.90 Å), 16.5 Au–Au (3.28 Å) and 16.5 Mg–Mg (3.27 Å) bonds per nm², for the two new faces together.", "The slab is bare and stoichiometric. A learned potential (PET-OMat) chose its cut and starting positions, from which r²SCAN relaxed it. A reconstruction may have been missed, and no other thickness was tried.", "The values leave out spin–orbit coupling."], "structure": {"cell": {"a": 4.578, "c": 22.526}, "sites": [["Mg", "6c", 0, 0, 0.1241], ["Mg", "6c", 0, 0, 0.3745], ["Pd", "3a", 0, 0, 0], ["Au", "3b", 0, 0, 0.5], ["Au", "6c", 0, 0, 0.2526]], "relaxed_in": "r²SCAN", "starting_structure": "a calculated one from the Alexandria database", "slab": {"atoms": 32, "thickness_A": 15.0, "surface_cell": {"a": 4.58, "b": 7.93, "gamma": 90.0}}}, "values": {"surface_energy_J_per_m2": 1.02, "work_function_eV": 3.86, "tensile_surface_stress_averaged_over_directions_N_per_m": 1.0, "outer_atoms_move_out_from_slab_middle_A": {"Au": -0.39}}, "ground_state": {"method": "r²SCAN", "program": "dft", "energy_above_hull_meV_per_atom": 0, "magnetic_order": "none"}, "notes_on_the_results": {"notes": ["Another cut of this face gives 1.08 J/m², as the mean of its two sides."]}, "run_times": {"this_property": ["The learned potential PET-OMat, first guess at the structure, which DFT may not use (8 atoms): 15 s on 4 vCPUs (Intel Xeon).", "The learned potential PET-OMat, screening and relaxations of candidate slabs, 3 runs (at most 112 atoms): from 28 s (1 face) to 2.2 min (15 faces) on 16 vCPUs (Intel Xeon), summing to 3.3 min.", "r²SCAN relaxation in a fixed cell, 5 runs (cell with vacuum): from 14 s (16 atoms, 64 k-points, 5 steps) to 99 s (24 atoms, 64 k-points, 4 steps) on 16 vCPUs, summing to 4.4 min.", "r²SCAN single point, 7 runs: from 33 s (32 atoms, 84 k-points, cell with vacuum) to 88 s (40 atoms, 60 k-points, cell with vacuum) on 16 vCPUs, summing to 6.9 min.", "r²SCAN single point, 3 runs: from 66 s (16 atoms, 144 k-points, cell with vacuum) to 3.1 min (8 atoms, 1,428 k-points) on 4 vCPUs (Intel Xeon), summing to 5.6 min.", "Together these used 4.3 vCPU-hours.", "These runs were for 5 cuts of its faces together."]}}